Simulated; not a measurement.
{"formula": "Ag2(O2)F3", "space_group": "P-1", "property": "electric field gradients and quadrupole couplings", "method": {"name": "r²SCAN", "program": "dft", "known_error": "In our tests on 74 crystals, none a known magnet or with a U, 83 quadrupole couplings lay typically 10% from the measured ones, but small ones can be far off, and in four salts with nearly degenerate d orbitals Fe's Mössbauer splittings were mostly 1.6 to 3 times too large."}, "notes": ["The gradients are for atoms at rest. Vzz is the tensor's principal value of largest size. A coupling is the size of eQVzz/h, for the isotope's tabulated quadrupole moment Q (Stone, IAEA, INDC(NDS)-0833, 2021). A site's number counts its element's sites in the structure's order.", "The gradients are those of the magnetic state, whose order, uneven filling of the orbitals or slight distortion can give a site a gradient or an asymmetry that the structure's symmetry forbids. Where it makes a site's atoms differ, the largest is given. An NQR line leaves out the hyperfine field of that order, which would split it.", "The remaining notes are on the crystal's structure and ground state.", "r²SCAN can give a metal moments that are too large, or that the real one lacks, and can choose the wrong order."], "caution": "Some of these results are doubtful; see the notes after them.", "structure": {"cell": {"a": 3.689, "b": 5.72, "c": 4.777, "alpha": 76.64, "beta": 83.76, "gamma": 84.52}, "sites": [["Ag", "2i", 0.331, 0.2935, 0.8474], ["O", "2i", 0.4013, 0.9382, 0.4577], ["F", "1a", 0, 0, 0], ["F", "2i", 0.2387, 0.4649, 0.2423]], "relaxed_in": "r²SCAN", "starting_structure": "a calculated one from the Alexandria database"}, "values": {"sites": {"Ag": {"Vzz_1e21_V_per_m2": -6.68, "asymmetry": 0.51}, "O": {"Vzz_1e21_V_per_m2": 15.4, "asymmetry": 0.11, "Vzz_axis": "towards a neighbouring O", "isotope": "17O", "quadrupole_coupling_size_MHz": 9.52, "highest_NQR_line_MHz": 2.85}, "F1": {"Vzz_1e21_V_per_m2": 18.1, "asymmetry": 0.19}, "F2": {"Vzz_1e21_V_per_m2": 6.54, "asymmetry": 0.59}}}, "ground_state": {"method": "r²SCAN", "program": "dft", "energy_above_hull_meV_per_atom": 77, "magnetic_order": "antiferromagnetic", "kind_of_order_is_decided_in_this_method": false}, "notes_on_the_results": {"notes": ["By Löwdin's projections, O's p orbital along the axis of Vzz holds 1.16 electrons, and the two across it 1.52 each on average. These counts move charge from anions to cations, so they compare only between sites with like neighbours, and to about 0.03 electron. In our tests such counts followed large changes of a gradient, but not always those of about 10%.", "At Ag, F1 and F2, a coarser mesh of k-points may change the gradient by up to a quarter, or by 0.04 × 10²¹ V/m² where it is small.", "The remaining notes are on the crystal's structure and ground state.", "The magnetic order is undecided, since the lowest states are too close to rank with confidence.", "The crystal's O₂ or O₃ groups have unpaired electrons, which r²SCAN spreads into a band. The superoxides of K, Rb and Cs are really insulators (Kováčik et al., 2012, arXiv:1206.1423), and this crystal may well be one too."]}, "run_times": {"this_property": ["r²SCAN single point with electric field gradients, 2 runs (14 atoms, spin-polarised): 84 s (504 k-points) and 3.1 min (1,080 k-points) on 16 vCPUs (AMD EPYC).", "r²SCAN single point (14 atoms, 540 k-points, spin-polarised): 99 s on 16 vCPUs (AMD EPYC).", "Together these used 99 vCPU-minutes."]}}